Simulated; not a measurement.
{"formula": "Gd3Os", "space_group": "Pnma", "property": "magnetic ground state among collinear orders", "method": {"name": "r²SCAN", "program": "dft", "known_error": "On compounds whose moments are Gd's in our tests, it told rightly whether a magnet has a net moment or is an antiferromagnet in 74 of 88, and gave a net moment to 14 of the 68 antiferromagnets. Its competing phases and elements may have used any of our builds. Put on one zero, their energies agreed within 0.13 meV per atom in nine of ten, but about one magnetic run in fifty ended in another state."}, "notes": ["The moments are spins alone, and a site's is that within a sphere whose radius is about 0.4 of its atom's shortest bond.", "A label such as Gd1 counts that element's sites, in the structure's order.", "The values with spin–orbit coupling rest on a further run, with no atom moved and the spins started along c. All the others leave it out.", "r²SCAN can choose the wrong magnetic order in a metal."], "caution": "Some of these results are doubtful; see the notes after them.", "structure": {"cell": {"a": 7.406, "b": 9.199, "c": 6.417}, "sites": [["Gd", "4c", 0.0447, 0.25, 0.1308], ["Gd", "8d", 0.1744, 0.0638, 0.6693], ["Os", "4c", 0.3871, 0.25, 0.9619]], "relaxed_in": "r²SCAN", "starting_structure": "a calculated one from the Open Quantum Materials Database"}, "values": {"magnetic_order": "antiferromagnetic", "kind_of_order_is_decided_in_this_method": false, "net_moment_μB_per_formula_unit": 0.0, "site_moments_μB": {"Gd1": [7.16, -7.16], "Gd2": [7.15, -7.15], "Os": [0.17, -0.17]}, "with_spin_orbit": {"sizes_of_spin_moments_μB": {"Gd": 7.13, "Os": 0.17}}, "without_it_on_the_same_k_points": {"sizes_of_spin_moments_μB": {"Gd": 7.16, "Os": 0.17}}, "list_of_orders": [{"order": "parallel spins (0.4 μB on Os)", "energy_meV_per_magnetic_atom": 0}, {"order": "the ground state's order (spins opposed in none of the Os–Os pairs at 4.47 Å, all at 5.06 Å, all of the Gd2–Gd2 pairs at 3.46 Å, all at 3.52 Å, none at 3.61 Å and all of the Gd1–Os pairs at 2.75 Å)", "energy_meV_per_magnetic_atom": 0.7}, {"order": "spins opposed in none of the Os–Os pairs at 4.47 Å, all at 5.06 Å, none of the Gd2–Gd2 pairs at 3.46 Å, all at 3.52 Å, all at 3.61 Å and all of the Gd1–Os pairs at 2.75 Å (0.3 μB on Os)", "energy_meV_per_magnetic_atom": 1.6}, {"order": "spins opposed in all of the Os–Os pairs at 4.47 Å, none at 5.06 Å, none of the Gd2–Gd2 pairs at 3.46 Å, none at 3.52 Å, all at 3.61 Å and none of the Gd1–Os pairs at 2.75 Å", "energy_meV_per_magnetic_atom": 34}]}, "ground_state": {"method": "r²SCAN", "program": "dft", "energy_above_hull_meV_per_atom": 0}, "notes_on_the_results": {"notes": ["By their coarse meshes of k-points, the list's energies can be several meV off.", "The magnetic order is undecided, since the lowest states are too close to rank with confidence. One of them has a net moment of 14.9 μB per formula unit, and the values are for another. Spins are opposed in all of the Gd2–Gd2 pairs at 3.43 Å and in half of the Gd1–Gd2 pairs at 3.56 Å.", "This is the lowest state found from 85 collinear starts. The list's distances and energies, per Gd, are from rougher runs with fewer k-points, on the structure relaxed from parallel spins. With the two compared states relaxed and with the full k-points, this state lies 9.0 meV per Gd below parallel spins. The list leaves out further states, from +1.8 up.", "By our own fit to the orders' energies, the couplings compete. So a non-collinear order, which this search leaves out, is likely to be lower.", "In its magnetic order, a distortion strains the crystal by up to 0.4% and shifts atoms by up to 0.02 Å, which is averaged out in the structure that is given."]}}